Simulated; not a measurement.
{"formula": "BaSr2TeO6", "space_group": "R-3", "property": "lattice thermal conductivity", "of": {"temperature_K": 300}, "method": {"name": "harmonic phonons by finite displacements in r²SCAN", "program": "Our DFT code for the forces and phonopy 4.13 for the interpolation, with our own scripts for the force constants and sums", "known_error": "In our tests of r²SCAN, 11 of 136 crystals with a measured structure had an imaginary mode, and in 7 crystals whose lowest mode was at 20i to 73i cm⁻¹, VASP's lay within 9 cm⁻¹ of it."}, "notes": ["Wavevectors q are in the reciprocal axes of the conventional cell.", "The values leave out spin–orbit coupling.", "The remaining notes are on the crystal's structure and ground state.", "The gap in r²SCAN is typically 20 to 30% too narrow, by our tests."], "caution": "Some of these results are doubtful; see the notes after them.", "values": {"conductivity_W_per_m_K": null}, "structure": {"cell": {"a": 6.234, "c": 14.43}, "sites": [["Ba", "3a", 0, 0, 0], ["Sr", "6c", 0, 0, 0.2692], ["Te", "3b", 0, 0, 0.5], ["O", "18f", 0.0247, 0.2636, 0.5789]], "relaxed_in": "r²SCAN", "starting_structure": "a calculated one from the Open Quantum Materials Database"}, "ground_state": {"method": "r²SCAN", "program": "our DFT code", "energy_above_hull_meV_per_atom": 97, "magnetic_order": "none"}, "notes_on_the_results": {"notes": ["No conductivity was calculated, since the Boltzmann equation needs every phonon to be real.", "There are imaginary modes at 1 of the 4 wavevectors that were calculated. The lowest calculated mode is 19i cm⁻¹ at q = (1/2, 0, 1/2). It has 40% of its kinetic energy on Ba, 34% on Sr and 27% on O. O moves furthest. So the crystal would probably distort at 0 K, unless zero-point motion prevents it. Heat can make such a structure stable, which harmonic phonons can't show."]}, "run_times": {"this_property": ["Our DFT code, r²SCAN single point, 51 runs: from 9 s (10 atoms, 4×4×4 k-mesh) to 34 s (20 atoms, 32 k-points) on 4 vCPUs (Intel Xeon), summing to 21 min.", "Our DFT code, r²SCAN DFPT permittivity and Born charges with their ground state (10 atoms, 4×4×4 k-mesh, further k-points of its own for the field's response): 6 s on 16 vCPUs (Intel Xeon).", "phonopy, phonon spectrum and thermal properties from given force constants (10 atoms): 3 s on 4 vCPUs (AMD EPYC).", "phonopy, phonon density of states from given force constants (10 atoms): 3 s on 4 vCPUs (AMD EPYC).", "Together these used 87 vCPU-minutes."]}}